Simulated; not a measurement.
{"formula": "SrCaVF6", "space_group": "P-31c", "property": "surface energy and band edges", "of": {"face": "(1 0 -1 0)", "termination": "Ca (out of CaVF2), with 2 F at 0.13 Å, VF2 (out of CaVF2) at 1.62 Å and 2 F at 3.17 Å beneath it as cut"}, "method": {"name": "r²SCAN+U (U = 1 eV on V) on a slab, with HSE06 for the band edges that are marked so", "program": "dft", "known_error": "Magnets with a gap are untested, and on ten faces of other crystals ionisation energies were on average 0.8 eV too low in r²SCAN and 0.4 eV off in HSE06, and up to 1.7 and 1.1 too low. No slab in those tests had a U."}, "notes": ["The slab was started in the crystal's magnetic order, and no other was tried at the face.", "The band edges are the crystal's own, and leave out the face's states in the gap.", "The moments are sizes, for each element's outermost atoms, however deep those lie. Each is within a sphere whose radius is about 0.4 of its atom's shortest bond, so a change in that bond at the face changes the value by that alone.", "The cut isn't flat, but goes round some atoms.", "The cut breaks 6.9 Ca–F (2.25 Å) and 6.9 Sr–F (2.44 Å) bonds per nm², for the two new faces together.", "With a U, the d or f electrons at a face may have several states, and no other was sought.", "The slab is bare and stoichiometric. A learned potential (PET-OMat) chose its cut and starting positions, from which r²SCAN+U relaxed it, with its middle held. A reconstruction may have been missed.", "The remaining notes are on the crystal's structure and ground state.", "In our tests on five chlorides and bromides, the gap in r²SCAN with a U was up to 1.5 eV too narrow. We have tested no fluoride, whose gap may be several eV too narrow.", "r²SCAN+U can choose the wrong magnetic order, or give one to a crystal that really has none."], "caution": "The crystal's structure or ground state is in some doubt; see the notes after the results.", "structure": {"cell": {"a": 5.668, "c": 10.229}, "sites": [["Sr", "2b", 0, 0, 0], ["Ca", "2c", "1/3", "2/3", 0.25], ["V", "2d", "2/3", "1/3", 0.25], ["F", "12i", 0.0212, 0.3603, 0.6385]], "relaxed_in": "r²SCAN+U (U = 1 eV on V)", "starting_structure": "a calculated one from the Alexandria database", "slab": {"atoms": 90, "thickness_A": 24.5, "surface_cell": {"a": 5.67, "b": 10.23, "gamma": 90.0}}}, "values": {"surface_energy_J_per_m2": 0.82, "ionisation_energy_eV": 2.62, "electron_affinity_eV": 0.19, "ionisation_energy_hse06_eV": 3.25, "electron_affinity_hse06_eV": -0.17, "filled_surface_states_above_valence_top_eV": 0.44, "tensile_surface_stress_averaged_over_directions_N_per_m": 0.1, "outer_atoms_move_out_from_slab_middle_A": {"Ca": -0.2}, "moment_within_spheres_of_topmost_atoms_μB": {"V": 2.26}, "their_moment_within_spheres_in_the_crystal_μB": {"V": 2.28}}, "ground_state": {"method": "r²SCAN+U", "program": "dft", "energy_above_hull_meV_per_atom": 74, "magnetic_order": "ferromagnetic", "kind_of_order_is_decided_in_this_method": false}, "notes_on_the_results": {"notes": ["The slab's lowest empty level lies 0.5 eV below the crystal's conduction band. It isn't counted as a state of the face, since it is bound by under 0.7 eV, if at all, and so probably spreads into the vacuum.", "Another cut of this face gives 0.88 J/m².", "The remaining notes are on the crystal's structure and ground state.", "The magnetic order is undecided, since the lowest states are too close to rank with confidence.", "The gap depends on the order: in r²SCAN+U and on the same k-points, another state, with opposed spins and no net moment, has a gap that is 0.11 eV wider."]}, "run_times": {"this_property": ["The learned potential PET-OMat, first guess at the structure, which DFT may not use (18 atoms): 9 s on 4 vCPUs (AMD EPYC).", "The learned potential PET-OMat, screening and relaxations of candidate slabs, 4 runs: from 59 s (at most 96 atoms, 1 face) to 6.5 min (at most 96 atoms, 12 faces) on 16 vCPUs, summing to 12 min.", "r²SCAN+U relaxation in a fixed cell, 8 runs (6 k-points, spin-polarised, cell with vacuum): from 38 s (54 atoms, 6 steps) to 8.2 min (72 atoms, 11 steps) on 16 vCPUs, summing to 16 min.", "r²SCAN+U single point, 12 runs (spin-polarised): from 23 s (36 atoms, 36 k-points) to 1.8 min (90 atoms, 8 k-points, cell with vacuum) on 16 vCPUs, summing to 10 min.", "r²SCAN+U single point, 2 runs (18 atoms, spin-polarised): 21 s (40 k-points) and 28 s (56 k-points) on 4 vCPUs (AMD EPYC).", "r²SCAN+U single point with band energies, 4 runs (bands at 22 k-points, spin-polarised, cell with vacuum): from 3.4 min (72 atoms, 12 k-points) to 5.8 min (90 atoms, 8 k-points) on 16 vCPUs (AMD EPYC), summing to 19 min.", "r²SCAN+U single point with band energies (18 atoms, 32 k-points, bands at 1 k-point, spin-polarised): 20 s on 4 vCPUs (AMD EPYC).", "HSE06 single point, 4 runs (spin-polarised): from 22 s (18 atoms, 32 k-points) to 4.4 min (54 atoms, 6 k-points, cell with vacuum) on 16 vCPUs, summing to 12 min.", "Together these used 18 vCPU-hours.", "These runs were for 4 cuts of its faces together."]}}